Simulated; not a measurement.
{"material": "ZrPt₃ on GaN(0001)", "family": "contacts to nitride semiconductors", "design": {"semiconductor": "GaN", "face": "(0001)", "contact": "ZrPt3"}, "name": "ZrPt₃ on GaN(0001)", "semiconductor": "GaN", "semiconductor_face": "(0001)", "contact": "ZrPt3", "contact_structure": "relaxed from COD 1522858", "contact_space_group": "Pm-3m", "spin": "none, so any magnetic order is left out", "terminating_element": null, "segregated_element": null, "method": "Periodic cells of alternating semiconductor and contact, each with two interfaces and its own orientation of the contact, which takes the strain. The learned potential PET-MAD chose each cell's endings and arrangement. Our DFT code then relaxed all but the semiconductor's middle in r²SCAN (PAW, 480 eV). A barrier joins r²SCAN's Fermi level to the bulk's HSE06 band edges through the electrostatic potential in that middle, with spin–orbit coupling in the valence edge. It is the named face's, and the interface energy is the mean of that face's and the opposite one's. The interface energy is against the bulk semiconductor and the strained contact, whose strain energy is the learned potential's, at the chemical potentials given, which are in the middle of any range that is left free, and against the pure element for any added atoms. That with no reservoir has each cell at the potentials that favour it least, of those that the two crystals allow. A relaxation has settled once its forces are under 0.12 eV/Å and the next step promises under 0.03 eV, or once they are under 0.35 eV/Å and two steps have gained under 0.03 eV.", "check_against_measurements": {"summary": "This method failed its comparison with measurements on such contacts. Against published electron barriers of 13 contacts on GaN and AlN, it was 1.16 eV off (root mean square), though studies of n-type and p-type layers differ by more than that among themselves. Within one study, the difference between two contacts was 1.00 eV off, which is worse than the 0.42 eV of predicting none. AlGaN₂, BN, most compounds and interface energies are unchecked. That comparison came before the search was made to favour stoichiometric faces, and a rerun of most of its cases was still worse than predicting none. The calculated gaps of GaN and AlN are 3.15 and 5.61 eV, against a measured 3.43 (Liu et al., MRS Proceedings) and 6.02 (Physical Review B 82, 075208, 2010). So these values are this method's, and aren't known to be a real contact's.", "properties": {}}, "notes": ["with one cell, the barrier is that of the arrangement found, and another search could give a different one", "on this polar face the barrier is rough, as the potential's slope in the semiconductor's middle is followed in a straight line to the face", "every interface is clean and at 0 K; the search lets the outer 3 to 4 Å of each crystal mix, which for a reactive metal can take up most or all of the contact, as that may be only 11 Å thick", "the search is short and can miss the lowest arrangement, and the barriers have no image lowering or band bending", "the k-mesh is shifted to leave out the zone's centre, so states at a band's very edge aren't sampled; a negative barrier means that the Fermi level lies in the band, and its size is rough", "VASP supplied the band edges' small steps from the k-mesh to the true extrema, and the spin–orbit shift", "in choosing the cells, any more or less N than a stoichiometric face has was priced at whichever end of the semiconductor's range of chemical potentials favours it least", "the search could add or remove outer atoms, so the element that meets the contact needn't be the one that usually ends this face"], "electron_barrier_eV": 1.26, "hole_barrier_eV": 1.89, "hse06_band_gap_eV": 3.15, "interface_energy_J_per_m2": 1.31, "interface_energy_with_no_reservoir_J_per_m2": 1.53, "values_are": "means over the cells", "cells_without_a_result": 0, "barrier_standard_error_eV": 0.27, "barrier_standard_error_is": "from the 0.27 eV by which such a contact's cells usually scatter", "chemical_potentials_against_the_elements_eV": {"Ga": -0.65, "N": -0.65, "Zr": -2.22, "Pt": -0.74}, "cells": [{"contact_face": "(111)", "contact_strains_percent": [-2.9, -2.9], "area_angstrom2": 26.4, "formula": "Ga27N27Pt17Zr6", "electron_barrier_eV": 1.26, "hole_barrier_eV": 1.89, "interface_energy_J_per_m2": 1.31, "rough_electron_barrier_at_the_opposite_face_eV": 1.4, "k_mesh": [6, 6, 1], "largest_force_eV_per_angstrom": 0.039, "relaxation_settled": true, "thickest_mixed_layer_angstrom": 0.0, "contact_atoms": 23, "contact_atoms_over_3.6_angstrom_from_the_semiconductors": 16, "structure_from_the_learned_potential": {"lattice_angstrom": [[0.0, 5.523, 0.0], [-4.783, -2.761, 0.0], [2.227, -0.523, 37.685]], "species": ["Zr", "Pt", "Pt", "Pt", "Zr", "Pt", "Pt", "N", "N", "N", "Ga", "Ga", "Ga", "N", "N", "N", "Ga", "Ga", "Ga", "N", "N", "N", "Ga", "Ga", "Ga", "N", "N", "N", "Ga", "Ga", "Ga", "N", "N", "N", "Ga", "Ga", "Ga", "N", "N", "N", "Ga", "Ga", "Ga", "N", "N", "N", "Ga", "Ga", "Ga", "N", "N", "N", "Ga", "Ga", "Ga", "N", "N", "Ga", "Ga", "Ga", "N", "Zr", "Pt", "Pt", "Pt", "Pt", "Pt", "Pt", "Zr", "Pt", "Pt", "Pt", "Zr", "Pt", "Pt", "Pt", "Zr"], "cartesian_positions_angstrom": [[-2.18, 0.492, -14.979], [-4.573, 1.834, -15.099], [-4.585, -0.951, -15.039], [-2.256, 3.227, -14.994], [-0.796, 3.11, -12.705], [-2.947, -0.697, -12.719], [-0.269, 0.323, -12.734], [-1.537, 2.782, -10.715], [-3.201, -0.011, -10.698], [-0.019, 0.005, -10.65], [-3.159, 1.854, -10.148], [-1.6, -0.908, -10.016], [-4.768, -0.934, -9.993], [-3.182, 1.839, -8.154], [-1.597, -0.919, -8.078], [-4.778, -0.919, -8.066], [-4.768, 2.751, -7.46], [-1.605, 2.757, -7.458], [-3.184, 0.017, -7.453], [-3.186, 0.005, -5.507], [0.005, -0.003, -5.511], [-1.597, 2.76, -5.51], [0.001, 1.841, -4.871], [-1.592, -0.92, -4.869], [-3.186, 1.842, -4.861], [0.0, 1.841, -2.917], [-1.594, -0.92, -2.917], [-3.188, 1.841, -2.917], [-3.188, 0.0, -2.277], [0.0, 0.0, -2.277], [-1.594, 2.761, -2.277], [-3.188, 0.0, -0.32], [0.0, 0.0, -0.32], [-1.594, 2.761, -0.32], [0.0, 1.841, 0.32], [-1.594, -0.92, 0.32], [-3.188, 1.841, 0.32], [0.0, 1.841, 2.277], [-1.594, -0.92, 2.277], [-3.188, 1.841, 2.277], [-3.188, 0.0, 2.917], [0.0, 0.0, 2.917], [-1.594, 2.761, 2.917], [-3.19, -0.001, 4.864], [-0.002, -0.0, 4.886], [-1.596, 2.761, 4.883], [0.008, 1.848, 5.503], [-1.606, -0.916, 5.503], [-3.188, 1.829, 5.503], [0.018, 1.856, 7.468], [-1.621, 4.613, 7.469], [-3.188, 1.815, 7.468], [-3.192, 0.0, 8.162], [-0.002, 0.0, 8.036], [-1.597, 2.762, 8.054], [-0.004, -0.002, 9.948], [-1.597, 2.76, 9.98], [-3.207, 1.954, 10.711], [-0.094, 1.768, 10.712], [-1.49, 4.557, 10.712], [-3.192, -0.003, 10.305], [-3.194, -0.005, 13.071], [-0.832, 4.116, 13.112], [-0.805, 1.41, 13.112], [-3.163, 2.741, 13.113], [-2.39, 1.356, 15.496], [-4.775, 0.009, 15.499], [-2.416, -1.385, 15.5], [-0.006, -0.007, 15.456], [-3.995, -1.388, 17.866], [-1.601, -0.01, 17.871], [-3.99, 1.373, 17.874], [-1.595, 2.751, 17.894], [-0.794, 4.142, 20.239], [-3.193, 2.744, 20.218], [-0.789, 1.356, 20.244], [-3.199, -0.026, 20.321]]}, "structure_relaxed_in_r2scan": {"lattice_angstrom": [[0.0, 5.523, 0.0], [-4.783, -2.761, 0.0], [2.247, -0.559, 37.688]], "species": ["Zr", "Pt", "Pt", "Pt", "Zr", "Pt", "Pt", "N", "N", "N", "Ga", "Ga", "Ga", "N", "N", "N", "Ga", "Ga", "Ga", "N", "N", "N", "Ga", "Ga", "Ga", "N", "N", "N", "Ga", "Ga", "Ga", "N", "N", "N", "Ga", "Ga", "Ga", "N", "N", "N", "Ga", "Ga", "Ga", "N", "N", "N", "Ga", "Ga", "Ga", "N", "N", "N", "Ga", "Ga", "Ga", "N", "N", "Ga", "Ga", "Ga", "N", "Zr", "Pt", "Pt", "Pt", "Pt", "Pt", "Pt", "Zr", "Pt", "Pt", "Pt", "Zr", "Pt", "Pt", "Pt", "Zr"], "cartesian_positions_angstrom": [[-2.224, 0.538, -14.995], [-4.608, 1.872, -15.107], [-4.635, -0.904, -15.023], [-2.294, 3.27, -14.996], [-0.879, 3.14, -12.72], [-3.025, -0.636, -12.729], [-0.296, 0.325, -12.727], [-1.543, 2.781, -10.72], [-3.189, -0.018, -10.686], [-0.019, -0.002, -10.643], [-3.164, 1.846, -10.145], [-1.598, -0.905, -10.014], [-4.765, -0.936, -10.012], [-3.182, 1.838, -8.146], [-1.596, -0.927, -8.07], [-4.779, -0.921, -8.07], [-4.769, 2.75, -7.465], [-1.602, 2.751, -7.459], [-3.185, 0.012, -7.458], [-3.187, 0.003, -5.505], [0.006, -0.006, -5.509], [-1.595, 2.757, -5.505], [0.002, 1.838, -4.874], [-1.593, -0.922, -4.874], [-3.187, 1.84, -4.865], [0.0, 1.841, -2.917], [-1.594, -0.92, -2.917], [-3.188, 1.841, -2.917], [-3.188, 0.0, -2.277], [0.0, 0.0, -2.277], [-1.594, 2.761, -2.277], [-3.188, 0.0, -0.32], [0.0, 0.0, -0.32], [-1.594, 2.761, -0.32], [0.0, 1.841, 0.32], [-1.594, -0.92, 0.32], [-3.188, 1.841, 0.32], [0.0, 1.841, 2.277], [-1.594, -0.92, 2.277], [-3.188, 1.841, 2.277], [-3.188, 0.0, 2.917], [0.0, 0.0, 2.917], [-1.594, 2.761, 2.917], [-3.189, 0.001, 4.857], [-0.0, 0.001, 4.878], [-1.595, 2.762, 4.878], [0.01, 1.848, 5.507], [-1.606, -0.913, 5.507], [-3.189, 1.829, 5.507], [0.022, 1.856, 7.461], [-1.617, 4.616, 7.461], [-3.19, 1.816, 7.461], [-3.189, 0.001, 8.174], [-0.001, 0.002, 8.059], [-1.596, 2.763, 8.059], [-0.002, 0.003, 9.968], [-1.597, 2.764, 9.968], [-3.196, 1.96, 10.733], [-0.102, 1.782, 10.734], [-1.493, 4.549, 10.732], [-3.19, 0.002, 10.28], [-3.184, -0.002, 13.075], [-0.834, 4.125, 13.129], [-0.782, 1.415, 13.133], [-3.152, 2.729, 13.132], [-2.385, 1.357, 15.526], [-4.777, 0.006, 15.526], [-2.409, -1.39, 15.526], [-0.0, -0.01, 15.432], [-3.994, -1.401, 17.879], [-1.599, -0.02, 17.892], [-3.987, 1.367, 17.89], [-1.594, 2.746, 17.884], [-0.798, 4.128, 20.261], [-3.193, 2.737, 20.243], [-0.791, 1.351, 20.245], [-3.2, -0.031, 20.309]]}}], "notes_on_the_results": {"notes": ["the search could add or remove atoms at the chemical potentials given, as if from a reservoir, and the interface energy includes what that gained; had the two crystals been their only source, with pure elements left over, the same cells would give 1.53 J/m², or less if those elements reacted in turn"]}, "run_times": ["structure search with the learned potential PET-MAD, 2 runs (77 to 129 atoms): 348 to 573 s each on 16 vCPUs (Intel Xeon).", "r²SCAN relaxation in our DFT code (77 atoms): 159 s on 16 vCPUs (AMD EPYC).", "r²SCAN single point in our DFT code (77 atoms): 167 s on 16 vCPUs (AMD EPYC)."]}